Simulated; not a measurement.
{"formula": "AgMg2InS4", "space_group": "I-42m", "property": "point defect", "of": {"defect": "In vacancy"}, "method": {"name": "HSE06 supercell at one k-point, with the atoms held where r²SCAN left them after a search in PBEsol, and corrected for its size", "program": "VASP 6.6.1, with our DFT code for the band gap and the permittivities, and pydefect 0.10.1 for the correction", "known_error": "This sort of defect wasn't checked systematically, but donors' levels deeper than 0.1 eV were 0.3 eV from measured ones on average, and anion vacancies' 0.5 eV; it binds localised holes less deeply than our study in r²SCAN, by up to 2 eV in the widest gaps."}, "notes": ["Charges from +3 to −3 were calculated, in a supercell of 48 atoms whose images lie 10.8 Å apart. There, at one mean-value k-point, away from Γ, VASP relaxed 39 defect structures with PBEsol, and then, with r²SCAN, the best at each charge that the defect held. A relaxation stops, often at its first step in the second functional, once it is predicted to gain under 4 meV more in the first or 8 meV in the second, and that gain is counted. One that runs out of steps may have up to 50 meV left. The size correction (after Kumagai and Oba) uses a static permittivity of 7.4 to 7.6 by axis.", "Only the nearest neighbours are listed, so longer bonds may be left out.", "The remaining notes are on the crystal's structure and ground state.", "r²SCAN puts Cu's and Ag's filled d levels too high, so such a compound's gap is typically 0.6 to 1.1 eV too narrow, and can close."], "caution": "Some of these results are doubtful; see the notes after them.", "values": {"host_band_gap_eV": 2.82, "stable_charges": null, "transition_levels": [{"charges": "+3/+1", "above_valence_band_eV": 0.22, "below_conduction_band_eV": 2.6}, {"charges": "+1/-1", "above_valence_band_eV": 1.57, "below_conduction_band_eV": 1.25}, {"charges": "-1/-3", "above_valence_band_eV": null, "below_conduction_band_eV": null}]}, "structure": {"cell": {"a": 5.797, "c": 11.238}, "sites": [["Ag", "2a", 0, 0, 0], ["Mg", "4d", 0, 0.5, 0.25], ["In", "2b", 0, 0, 0.5], ["S", "8i", 0.2429, 0.2429, 0.3698]], "relaxed_in": "r²SCAN", "starting_structure": "a calculated one from the Alexandria database"}, "ground_state": {"method": "r²SCAN", "program": "our DFT code", "energy_above_hull_meV_per_atom": 15, "magnetic_order": "none"}, "notes_on_the_results": {"notes": ["VASP then ran HSE06 on eight of the defect's structures and on the perfect cell, with the atoms held. Those are the states that were stable in r²SCAN or might become so, and the hybrid hasn't tested any other charge. The valence-band top is the perfect cell's highest level, moved by r²SCAN's step from its k-point to the true top, and the gap of 2.8 eV is HSE06's by our DFT code.", "A hybrid can put a charge's structures and spins in another order than r²SCAN does, and tends to favour bonds between anions. So any other one that r²SCAN had relaxed was to be repeated too, if by r²SCAN's differences of energy it would come within 0.2 eV of being stable in HSE06, or within 0.8 eV where it has more such bonds than r²SCAN's choice. That added three runs, at a charge of +2, +1 and −1, but none of them changes the stable states.", "The level (+3/+1) lies 0.22 eV above the valence-band top and 2.60 eV below the conduction-band bottom. It takes more than one electron at once (negative U), and there the charge +2 lies 0.45 eV higher. (+1/−1) lies 1.57 eV above the valence-band top and 1.25 eV below the conduction-band bottom. It takes more than one electron at once (negative U), and there the charge 0 lies 0.19 eV higher.", "At a charge of −3, its 4 nearest S (at first 2.47 Å away) move about 0.05 Å inwards. At a charge of −1, one S atom nearby moves 1.0 Å, and then has 1 S at 2.10 Å and 2 Mg at 2.50 Å, while one other S atom moves 1.0 Å. At a charge of +1, one S atom nearby moves 1.0 Å towards the site, and then has 1 S at 2.10 Å and 2 Mg at 2.49 Å, while 3 other S atoms move 0.9 to 1.0 Å, and 4 atoms have between them formed 2 S–S bonds of 2.10 Å. At a charge of +3, one S atom nearby moves 2.1 Å, into the empty site, and then has 2 S at 2.02 to 2.09 Å, while one other S atom moves 2.0 Å towards the site, and 4 atoms have between them formed 3 S–S bonds of 2.02 to 2.10 Å.", "With self-interaction taken out, the study in r²SCAN traps a hole 2.50 eV from the valence-band top, at a charge of −2. Methods can differ by half an eV or more on such a carrier, even on one structure.", "At a charge of −1 or above, the vacancy's holes can bond the anions around it in many ways. So further starting structures brought those anions together, or moved one towards the empty site. The most promising new structures, if any, were also relaxed in r²SCAN, and count where it finds them clearly lower. A still lower one isn't ruled out. That near the valence-band top, and at so high a charge, (+3/+1) may not lie in the gap at all, given the error of the correction for the cell's size.", "The study in r²SCAN has these doubts, which the hybrid hasn't tested. With the Fermi level at the conduction-band bottom, Mg on In's site and a distant vacancy of Mg together cost 2.2 eV less, so there this vacancy may turn into such a pair.", "HSE06 often makes so wide a gap too narrow, by a few tenths of an eV or, in the widest, by over 2 eV, so levels may lie further from one edge or both than is given, and one just inside the true gap may be missed.", "Separate calculations, on this crystal or similar ones, suggest that, at a charge of −2 or −3, the vacancy may have a lower structure than this search found, in which an atom of another element has left its own site for the empty one. So the values that this is estimated to change most aren't given, and others may be off by some tenths of an eV. The other values and notes are for the structures that were found, which may persist behind a barrier that wasn't calculated."]}, "run_times": {"this_property": ["Our DFT code, r²SCAN single point (8 atoms, 75 k-points): 7 s on 4 vCPUs (AMD EPYC).", "Our DFT code, HSE06 single point (8 atoms, 75 k-points): 27 s on 16 vCPUs (AMD EPYC).", "Our DFT code, r²SCAN single point with band energies (8 atoms, 5×5×5 k-mesh, bands at 4 k-points): 8 s on 4 vCPUs (AMD EPYC).", "Our DFT code, r²SCAN DFPT Γ-point phonons, permittivity and Born charges with their ground state (8 atoms, 75 k-points, further k-points of its own for the field's response): 19 s on 16 vCPUs (AMD EPYC).", "pydefect, finite-size charge corrections, 64 runs: 2 to 3 s each on 4 vCPUs, summing to 2.4 min.", "Its runs, timed or not, include those on the perfect crystal, and the semilocal search for the defect's structures."]}}